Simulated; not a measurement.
{"formula": "C13H13O5PW", "space_group": "P-1", "property": "refractive index and optical absorption", "method": {"name": "r²SCAN+rVV10 by independent particles, moved to HSE06's gap, without excitons, local fields, phonons or spin–orbit coupling", "program": "dft", "known_error": "In our tests on three crystals of molecules or rare-gas atoms the refractive index was 6 to 9% too high, partly because their relaxed cells are denser than the measured ones."}, "notes": ["If p, d or f levels of W form a band edge, spin–orbit coupling mixes them, which can brighten a weak or forbidden transition, though not one that parity forbids, and can shrink the spread between polarisations.", "The onsets rest on HSE06's gap, which is too narrow in such crystals, and leave out excitons, which lower a real edge and so take back much of that error, or reverse it. In our two tests, that gap lay 0.3 and 0.4 eV above the measured edge of absorption.", "The remaining notes are on the crystal's structure and ground state.", "In a crystal of molecules, the gap in r²SCAN+rVV10 was typically 35 to 45% narrower than by G₀W₀ in our tests."], "caution": "Some of these results are doubtful; see the notes after them.", "structure": {"cell": {"a": 6.489, "b": 8.662, "c": 13.147, "alpha": 71.82, "beta": 85.48, "gamma": 79.98}, "sites": [["W", "2i", 0.1973, 0.4833, 0.3149], ["H", "2i", 0.0039, 0.8583, 0.9349], ["H", "2i", 0.0757, 0.0324, 0.8355], ["H", "2i", 0.1031, 0.0435, 0.4023], ["H", "2i", 0.123, 0.7487, 0.7833], ["H", "2i", 0.2796, 0.8556, 0.042], ["H", "2i", 0.3072, 0.0487, 0.482], ["H", "2i", 0.2975, 0.6012, 0.9718], ["H", "2i", 0.32, 1.0068, 0.6827], ["H", "2i", 0.3553, 0.0291, 0.9438], ["H", "2i", 0.348, 0.9169, 0.3997], ["H", "2i", 0.3725, 0.259, 0.0209], ["H", "2i", 0.3722, -0.0023, 0.1986], ["H", "2i", 0.4816, 0.5763, 0.8692], ["C", "2i", 0.06, 0.6217, 0.6233], ["C", "2i", 0.0617, 0.6865, 0.3475], ["C", "2i", 0.0614, 0.5542, 0.1692], ["C", "2i", 0.1348, 0.9086, 0.8861], ["C", "2i", 0.2355, 0.7951, 0.8191], ["C", "2i", 0.272, 0.0365, 0.4052], ["C", "2i", 0.3176, 0.9064, 0.9567], ["C", "2i", 0.3276, 0.395, 0.4618], ["C", "2i", 0.3857, 0.8919, 0.7399], ["C", "2i", 0.3823, 0.6663, 0.9011], ["C", "2i", 0.4326, 0.1107, 0.1899], ["C", "2i", 0.449, 0.5985, 0.2527], ["C", "2i", 0.4987, 0.2088, 0.0777], ["P", "2i", 0.3587, 0.2045, 0.2972], ["O", "2i", 0.0161, 0.197, 0.6305], ["O", "2i", 0.0222, 0.4097, 0.9106], ["O", "2i", 0.2073, 0.6792, 0.5894], ["O", "2i", 0.3983, 0.3417, 0.5453], ["O", "2i", 0.4152, 0.3297, 0.7815]], "relaxed_in": "r²SCAN+rVV10", "starting_structure": "a measured one from the Crystallography Open Database"}, "values": {"refractive_index_at_long_wavelengths": 1.96, "electronic_permittivity": 3.85, "refractive_index_at_589_nm": 2.06, "refractive_index_at_589_nm_by_polarisation": {"at 23° from b": 1.99, "at 16° from c": 2.09, "at 18° from a": 2.11}, "birefringence_at_long_wavelengths": 0.087, "birefringence_at_589_nm": 0.12, "abbe_number": 12, "onset_of_direct_absorption_at_1_per_μm_eV": 3.75, "onset_above_band_gap_eV": 0.01, "onset_of_direct_absorption_at_10_per_μm_eV": 3.81, "direct_absorption_at_589_nm_per_μm": 0, "efficiency_of_an_ideal_solar_cell_0.5_μm_thick_by_direct_absorption_percent": 0.4}, "ground_state": {"method": "r²SCAN+rVV10", "program": "dft", "energy_above_hull_meV_per_atom": 324, "magnetic_order": "none"}, "notes_on_the_results": {"notes": ["Every transition is moved up by 0.67 eV, which makes the least direct gap 3.75 eV, as in HSE06. That is also its band gap, to within 0.02 eV.", "The transition across r²SCAN+rVV10's least direct gap, at Γ, is weak: its Kane energy 2|p|²/m is 0.80 eV, as a mean over polarisations. The first transition at that point whose mean Kane energy is 1 eV or more lies 0.41 eV higher. But absorption is strong just above that gap, so the transition across the least direct gap doesn't describe the edge.", "Some polarisation reaches 1 per μm at 3.75 eV, and at 3.86 eV all of them do, a spread of 0.11 eV. The first polarisation lies at 18° from a and the last nearly perpendicular to the ac plane, 89° apart.", "Up to 11 eV, the mean ε₂, smoothed by 0.1 eV, has 5 peaks, of which the lowest in energy and the most prominent are 8.4 at 4.6 eV, 6.0 at 5.2 eV, 1.1 at 6.5 eV and 1.2 at 7.7 eV.", "Spin–orbit coupling, which is left out, narrows the least direct gap by 0.05 eV, and may move the onsets by as much."]}, "run_times": {"this_property": ["HSE06 single point with band energies (66 atoms, 12 k-points, bands at 8 k-points): 23 s on 32 vCPUs (AMD EPYC).", "r²SCAN+rVV10 single point with independent-particle optics (66 atoms, 32 k-points, 288 bands, k·p interpolation between the k-points): 2.2 min on 16 vCPUs (Intel Xeon).", "r²SCAN+rVV10 single point with independent-particle optics (66 atoms, 32 k-points, 1 k-point for the optics, 104 empty bands): 29 s on 16 vCPUs (AMD EPYC).", "Together these used 55 vCPU-minutes."]}}